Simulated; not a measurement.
{"formula": "Os3H2C8O8S2", "space_group": "C2/c", "property": "relaxed structure and formation energy", "method": {"name": "r²SCAN+rVV10", "program": "dft", "known_error": "On molecular and organic crystals with hydrogen in our tests, none with a Hubbard U, it put 14 formation energies 0.1 eV per atom below their measured enthalpies, and made volumes 5% too small, on average. Its competing phases and elements may have used any of our builds. Put on one zero, their energies agreed within 0.13 meV per atom in nine of ten, but about one magnetic run in fifty ended in another state."}, "notes": ["The values with spin–orbit coupling rest on a further run, with no atom moved. All the others leave it out.", "The hull is built from a list of measured and predicted phases of these elements, in the same method. Most of those were relaxed by a learned potential and then loosely by DFT, which in a few left the potential's cell as it was.", "In our tests the cohesive energies of 22 transition metals missed by 0.4 eV per atom on average, and a compound carries its elements' errors in proportion.", "The cohesive energy is relative to free atoms, and not to free molecules.", "A label such as Os1 counts that element's sites, in the structure's order.", "Our list of phases has no other structure of this formula, so none was compared.", "In a crystal of molecules, the gap in r²SCAN+rVV10 was typically 35 to 45% narrower than by G₀W₀ in our tests.", "With spin–orbit coupling a gap in r²SCAN+rVV10 is usually too narrow, so it needn't be nearer the real one than the gap without."], "caution": "Some of these results are doubtful; see the notes after them.", "structure": {"cell": {"a": 11.9, "b": 11.993, "c": 10.962, "beta": 116.51}, "sites": [["Os", "4e", 0, 0.1558, 0.25], ["Os", "8f", 0.125, 0.3316, 0.1915], ["H", "8f", 0.1163, 0.1665, 0.1936], ["C", "8f", 0.0927, 0.0489, 0.3813], ["C", "8f", 0.1263, 0.3157, 0.0184], ["C", "8f", 0.1293, 0.4878, 0.186], ["C", "8f", 0.1953, 0.1719, 0.7142], ["O", "8f", 0.0885, 0.165, 0.6582], ["O", "8f", 0.1286, 0.3076, 0.9158], ["O", "8f", 0.1297, 0.4169, 0.6835], ["O", "8f", 0.1519, 0.0164, 0.962], ["S", "8f", 0.1019, 0.3138, 0.3997]], "relaxed_in": "r²SCAN+rVV10", "before_relaxation": {"source": "a measured one from the Crystallography Open Database", "space_group": "C2/c", "cell": {"a": 12.019, "b": 12.323, "c": 11.217, "beta": 115.41}, "sites": [["Os", "4e", 0, 0.1624, 0.25], ["Os", "8f", 0.1245, 0.3329, 0.1941], ["H", "8f", 0.1534, 0.18, 0.243], ["C", "8f", 0.09, 0.057, 0.378], ["C", "8f", 0.13, 0.318, 0.029], ["C", "8f", 0.132, 0.486, 0.192], ["C", "8f", 0.199, 0.175, 0.714], ["O", "8f", 0.094, 0.174, 0.661], ["O", "8f", 0.131, 0.312, 0.926], ["O", "8f", 0.132, 0.42, 0.69], ["O", "8f", 0.145, 0.007, 0.953], ["S", "8f", 0.0976, 0.3147, 0.3945]]}}, "values": {"formation_energy_eV_per_atom": -0.651, "energy_above_hull_meV_per_atom": 188, "cohesive_energy_eV_per_atom": 5.92, "band_gap_eV": 2.89, "gap_is_direct": false, "least_direct_gap_eV": 2.92, "density_g_per_cm3": 4.08, "volume_Å3_per_atom": 15.22, "magnetic_order": "none", "formation_energy_with_spin_orbit_eV_per_atom": -0.645, "band_gap_with_spin_orbit_eV": 2.75, "least_direct_gap_with_spin_orbit_eV": 2.77, "dimensions_of_bonding": 0, "is_polar": false, "nearest_neighbours_Å": {"C–O": 1.14, "Os–H": 1.75, "Os–C": 1.88, "Os–S": 2.43}, "neighbours": {"Os1": "2 H at 1.75 Å, 2 C at 1.88 Å (C–Os–C 94°) and 2 S at 2.44 Å [OsH₂C₂S₂ octahedron, angles 78 to 94°]", "Os2": "3 C (1 at 1.88, 1 at 1.91 and 1 at 1.92 Å), 1 H at 1.98 Å and 2 S at 2.43 Å [OsC₃HS₂ octahedron, uneven bonds, angles 79 to 98°]", "H": "2 Os at 1.75 and 1.98 Å (97° apart)", "C1, C2, C3 and C4": "1 O at 1.14 to 1.16 Å and 1 Os at 1.88 to 1.92 Å (O–C–Os 175 to 179°)", "O1, O2, O3 and O4": "1 C at 1.14 to 1.16 Å", "S": "3 Os (2 at 2.43 and 1 at 2.44 Å)"}, "shortest_distances_of_other_pairs_Å": {"Os–Os": 2.81}, "lowest_mixture_of_other_formulas": [{"formula": "CO2", "space_group": "Pa-3", "share_of_atoms": 0.457, "formation_energy_eV_per_atom": -1.384, "structure_is_from": "the Materials Project"}, {"formula": "C", "share_of_atoms": 0.196}, {"formula": "H2O", "space_group": "R-3", "share_of_atoms": 0.13, "formation_energy_eV_per_atom": -1.067, "structure_is_from": "the Materials Project"}, {"formula": "OsS2", "space_group": "Pa-3", "share_of_atoms": 0.13, "formation_energy_eV_per_atom": -0.528, "structure_is_from": "the Materials Project"}, {"formula": "Os", "share_of_atoms": 0.087}], "energy_above_that_mixture_meV_per_atom": 188}, "measured": ["Measured at an unlisted temperature: a = 12.019 Å, b = 12.323 Å, c = 11.217 Å and β = 115.41° (Adams and Horvath, Journal of the American Chemical Society 106, 1869, 1984; COD 4124314). The relaxed volume is 6.7% smaller. In the measured cell, the relaxed fractional coordinates put every atom but H within 0.16 Å of its measured place, and every H within 0.57 Å. A measured place of H is often rough, above all where it was found with X-rays, which hardly see H and put it too near the atom that it is bonded to.", "Measured: volume 16.31 Å³/atom (diffraction)."], "notes_on_the_results": {"notes": ["DFT reaches this structure both by itself and after a learned potential has taken the relaxation's first steps. No distortion of lower symmetry was looked for, except any that an order of spins or orbitals brings, so the crystal may be unstable against one.", "Its volume ends 7% smaller than in the measured structure from which it began. The calculation leaves out thermal and zero-point expansion.", "Through its 2 H and 2 S, Os1 shares faces with 2 Os. Through its 1 H and 2 S, Os2 shares a face with 1 Os, and an edge with 1 Os. That count leaves out C and O.", "The strongest bonds, judged by their lengths, form separate Os₃H₂C₈O₈S₂ groups, and the shortest contact between those is O–O at 2.87 Å.", "The formation energy is relative to hcp Os, H₂ molecules, graphite, O₂ molecules and orthorhombic S₈.", "The relaxed crystal is itself among the listed phases, one from the Materials Project, and the Materials Project or the COD lists a sample in its space group.", "No moments survive from a start with parallel spins.", "The band gap is indirect, from the zone-boundary point k = (0, 1, 0) to a point near k = (0.54, 0, 0.13). At their nearest, the two edges' k-points lie 0.25 Å⁻¹ apart. The least direct gap lies at a point near k = (0.62, 0, 0.08). Here k is in the reciprocal axes of the conventional cell.", "Its band edges weren't searched for again with spin–orbit coupling, so its gap with that may be too wide."]}, "run_times": {"relaxation_and_ground_state": ["The learned potential PET-MAD, first guess at the structure, which DFT may not use (46 atoms): 29 s on 4 vCPUs (AMD EPYC).", "r²SCAN+rVV10 single point, 2 runs (46 atoms, spin-polarised): 26 s (12 k-points) and 29 s (16 k-points) on 16 vCPUs (Intel Xeon).", "r²SCAN+rVV10 single point (46 atoms, 9 k-points): 28 s on 4 vCPUs (Intel Xeon).", "r²SCAN+rVV10 relaxation, 4 runs (46 atoms): from 14 s (16 k-points, 2 steps) to 39 s (64 k-points, 2 steps) on 16 vCPUs (Intel Xeon), summing to 1.8 min.", "r²SCAN+rVV10 single point with band energies, 3 runs (46 atoms, 16 k-points): from 24 s (bands at 22 k-points) to 49 s (bands at 53 k-points) on 16 vCPUs (Intel Xeon), summing to 2.0 min.", "r²SCAN+rVV10+SOC single point with band energies (46 atoms, 9 k-points, bands at 11 k-points): 39 s on 16 vCPUs (Intel Xeon).", "Together these used 89 vCPU-minutes."]}}